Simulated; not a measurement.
{"formula": "TiSe", "space_group": "Pnma", "property": "Raman spectrum", "method": {"name": "harmonic modes at Γ, from force constants by displacements in r²SCAN", "program": "The DFT code, with our own scripts for the modes and their symmetries", "known_error": "In our tests on 8 metals, half of 23 measured Raman lines were met within 2.1%, but three were 13 to 15% off."}, "notes": ["Only a few kinds of bond are examined in naming a mode's motion, so it may also stretch others.", "The lines' areas aren't calculated.", "Scattering by magnons is left out.", "The k-points can move a metal's low modes far: in our tests a denser mesh raised one by half in one metal, and made a large imaginary one real in another.", "The remaining notes are on the crystal's structure and ground state.", "A real form can lie above another if it is made at high pressure or temperature. DFT can also misrank two forms, as r²SCAN puts rutile above anatase, and hcp Co above bcc."], "caution": "Some of these results are doubtful; see the notes after them.", "structure": {"cell": {"a": 6.464, "b": 3.492, "c": 6.232}, "sites": [["Ti", "4c", 0.0057, 0.25, 0.192], ["Se", "4c", 0.217, 0.25, 0.5832]], "relaxed_in": "r²SCAN", "starting_structure": "a measured one from the Crystallography Open Database"}, "values": {"lines_allowed_by_symmetry": 12, "strongest_line_cm-1": null, "strongest_line_percent_of_area": null, "strongest_line_efficiency_1e-9_per_cm_per_sr": null, "total_efficiency_1e-9_per_cm_per_sr": null, "lines": [{"frequency_cm-1": 111, "symmetry": "B1g", "kinetic_energy_and_motion": "Se 57%, Ti 43%"}, {"frequency_cm-1": 130, "symmetry": "Ag", "kinetic_energy_and_motion": "Se 88%"}, {"frequency_cm-1": 154, "symmetry": "B2g", "kinetic_energy_and_motion": "Se 85%"}, {"frequency_cm-1": 156, "symmetry": "Ag", "kinetic_energy_and_motion": "Se 76%, Ti 24%"}, {"frequency_cm-1": 165, "symmetry": "B3g", "kinetic_energy_and_motion": "Se 89%"}, {"frequency_cm-1": 195, "symmetry": "B2g", "kinetic_energy_and_motion": "Se 84%, Ti 16%"}, {"frequency_cm-1": 204, "symmetry": "B3g", "kinetic_energy_and_motion": "Ti 89%"}, {"frequency_cm-1": 246, "symmetry": "B1g", "kinetic_energy_and_motion": "Ti 57%, Se 43%; stretches Ti–Se"}, {"frequency_cm-1": 263, "symmetry": "Ag", "kinetic_energy_and_motion": "Ti 89%; stretches Ti–Se"}, {"frequency_cm-1": 268, "symmetry": "B2g", "kinetic_energy_and_motion": "Ti 85%"}, {"frequency_cm-1": 276, "symmetry": "Ag", "kinetic_energy_and_motion": "Ti 75%, Se 25%; stretches Ti–Se"}, {"frequency_cm-1": 293, "symmetry": "B2g", "kinetic_energy_and_motion": "Ti 84%, Se 16%; stretches Ti–Se"}], "optical_modes_by_where_symmetry_allows_them": {"Raman": "4Ag + 2B1g + 4B2g + 2B3g", "infrared": "3B1u + B2u + 3B3u", "neither Raman nor infrared": "2Au"}}, "ground_state": {"method": "r²SCAN", "program": "dft", "energy_above_hull_meV_per_atom": 13, "magnetic_order": "antiferromagnetic"}, "notes_on_the_results": {"notes": ["In r²SCAN the crystal has no gap, so any laser would be in resonance.", "A separate calculation of its harmonic spectrum, by frozen waves, found no imaginary mode at its own wavevectors.", "The remaining notes are on the crystal's structure and ground state.", "The crystal lies 13 meV per atom above another structure of this formula, one built by analogy with a form of TiS, in space group P-6m2.", "DFT often gives a metal weak moments that the real one lacks, so this one's may not be real."]}, "run_times": {"this_property": ["r²SCAN finite-difference Γ-point phonons with their ground state (8 atoms, 648 k-points, spin-polarised): 30 min on 16 vCPUs (AMD EPYC)."]}}